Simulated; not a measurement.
{"formula": "La2ZnRhO6", "space_group": "P2_1/c", "property": "pair of antisites", "of": {"defect": "Rh and Zn on each other's sites", "charge": 0}, "method": {"name": "r²SCAN supercell, relaxed in a fixed cell", "program": "dft", "known_error": "It wasn't checked against measurement; in our tests larger cells changed it by up to 0.52 eV, and may change it by more where the two atoms aren't neighbours or leave their sites."}, "notes": ["Two nearby atoms of unlike elements, from among La, Rh and Zn, were exchanged in a ferromagnetic supercell of 80 atoms that repeats every 11.2 Å, and all atoms were relaxed in the fixed cell.", "This functional tends to spread electrons and holes that may really be localised, with a distortion and a deep level, and no starting structure was made to localise a single one.", "Only the neutral defect was calculated, though in a crystal with a gap a charged one may cost less.", "The remaining notes are on the crystal's structure and ground state.", "r²SCAN can choose the wrong magnetic order, or give one to a crystal that really has none."], "caution": "The crystal's structure or ground state is in some doubt; see the notes after the results.", "values": {"energy_to_exchange_two_nearby_atoms_eV": 0.67}, "structure": {"cell": {"a": 5.586, "b": 5.672, "c": 9.612, "beta": 125.11}, "sites": [["La", "4e", 0.2369, 0.0471, 0.7486], ["Zn", "2a", 0, 0, 0], ["Rh", "2d", 0.5, 0, 0.5], ["O", "4e", 0.1604, 0.2066, 0.4527], ["O", "4e", 0.2572, 0.7153, 0.4559], ["O", "4e", 0.3394, 0.0186, 0.2549]], "relaxed_in": "r²SCAN", "starting_structure": "a measured one from the Crystallography Open Database"}, "ground_state": {"method": "r²SCAN", "program": "dft", "energy_above_hull_meV_per_atom": 0, "magnetic_order": "ferromagnetic", "kind_of_order_is_decided_in_this_method": false}, "notes_on_the_results": {"notes": ["The cheapest pair is Rh–Zn (3.98 Å), whose exchange takes 0.67 eV.", "The mean distance to the atoms that were nearest to each site goes from 2.01 to 2.09 Å with Zn on Rh's site (6 O, which end at 2.04 to 2.21 Å) and from 2.08 to 2.02 Å with Rh on Zn's site (6 O).", "The exchanged atoms' moments: Rh +0.3 μB, against +0.5 on its own site. Each is counted in a sphere whose size follows the atom's shortest bond, so part of a change can come from that. The crystal's gap in r²SCAN is 0.07 eV, and the swap leaves 0.7 electrons in the conduction band or near it, and 1.2 holes in the valence band or near it. In so small a cell, the swap's energy can lie 0.5 eV from a lone one's.", "A learned potential (PET-OMat) gave DFT its first guesses, and found no other low minimum by pushing the atoms around this pair, leaving aside any in which it goes back. Also relaxed: Rh–Zn (3.93 Å), 0.12 eV higher. Further pairs were relaxed only with that potential, which puts La–Zn (3.23 Å), La–Zn (3.37 Å), La–Zn (3.50 Å) and 5 more higher, though it can misrank them.", "The remaining notes are on the crystal's structure and ground state.", "The magnetic order is undecided, since the lowest states are too close to rank with confidence.", "The gap depends on the order: in r²SCAN and on the same k-points, another state, with opposed spins and no net moment, has a gap of 0.30 eV.", "Without a U, the gap in r²SCAN of a compound with moments on an open d shell can be several times too narrow.", "The ground state leaves out spin–orbit coupling, which is strong on Rh, and can change or remove the moments, and with them the order and any gap."]}, "run_times": {"this_property": ["The learned potential PET-OMat, relaxations of a supercell with an antisite pair (80 atoms, 10 defect positions): 69 s on 16 vCPUs (AMD EPYC).", "r²SCAN relaxation in a fixed cell, 3 runs (80 atoms, 16 k-points, spin-polarised): from 3.3 min (8 steps) to 5.4 min (10 steps) on 16 vCPUs (AMD EPYC), summing to 12 min.", "r²SCAN single point, 6 runs (spin-polarised): from 13 s (20 atoms, 64 k-points) to 2.1 min (80 atoms, 16 k-points) on 16 vCPUs (AMD EPYC), summing to 8.8 min.", "r²SCAN single point, 2 runs (80 atoms, 144 k-points, spin-polarised): 6.6 to 7.0 min each on 32 vCPUs (AMD EPYC).", "Together these used 13 vCPU-hours.", "Its runs, timed or not, include those on the perfect crystal."]}}